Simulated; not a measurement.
{"formula": "Al2SbAs", "space_group": "P-4m2", "property": "a dopant's or impurity's charge states, levels and formation energy", "of": {"defect": "Cr on Al's site"}, "series": ["Guests on Al's site in Al2SbAs (P-4m2)", "Cr on Al's site in different crystals"], "results": {"r²SCAN+rVV10": {"method": {"name": "r²SCAN+rVV10 supercell at one k-point, searched from several starting structures in PBEsol, corrected for its size, and set against HSE06's band edges, with the energies of the states that are stable or nearly so from a larger supercell of 96 atoms at four k-points", "program": "VASP 6.6.1 for the supercells and the alignment of the band edges, and our DFT code for the host's permittivities, gap in HSE06 and competing phases, with our own scripts for the search, the relaxations and the size correction", "known_error": "As it's run here, against 45 measured levels of 3d metals on a site (19 in Si or Ge), this method was 0.21 eV off on average, or 17% of the gap (101% at worst), and mostly too high, where guessing mid-gap is 24% off. Any that it didn't find in the gap (8) count as at its edge. That missed our pass mark, since it often mistook the change from one guest to another. As it's run here, 30 levels of 3d metals were 0.19 eV from measured ones on average, or 22% of their mean depth, and mostly too high. Any that it didn't find in the gap (1) count as at its edge. The tests of the method as it's run here weren't blind: the calculation, and our rules for which values count, were refined after results on those cases had been seen, though nothing was fitted to them. With earlier builds and no larger supercell, a blind test passed our mark on 28 levels of Ti to Cu, nearly all in tetrahedral semiconductors, whose depths were 0.18 eV from measured ones on average (21% of the mean depth), though both in gaps of over 3.5 eV were 0.8 eV too high. Formation energies were checked only for 8 interstitial 3d metals in Si, and were 0.43 eV (16%) from measured ones on average, and mostly too low.", "formation_energies": "They are VASP's, all raised by 0.04 eV, which is our DFT code's difference from it on single points at a charge of 0, each with its own elements. That is because VASP's PAW files here are lighter."}, "values": {"host_band_gap_in_HSE06_eV": 1.33, "stable_charges": [1, 0, -1], "transition_levels": [{"charges": "+1/0", "above_valence_band_eV": 0.17, "below_conduction_band_eV": 1.16}, {"charges": "0/-1", "above_valence_band_eV": 1.0, "below_conduction_band_eV": 0.33}], "formation_energy_with_fermi_level_at_valence_band_top_eV": {"+1": 1.21, "0": 1.38, "-1": 2.38, "-2": 4.15}, "formation_energy_with_fermi_level_in_mid_gap_eV": 1.38, "growth_for_these_energies": {"favours_the_defect": "most", "chemical_potentials_from_elements_at_0_K_eV": {"Cr": -0.13, "Al": -0.31}, "in_equilibrium_with": ["the phases into which the crystal would decompose, in its place", "solid CrSb from the Materials Project", "solid AlSb from the Materials Project"]}, "unpaired_electrons": {"+1": 2, "0": 3, "-1": 4}, "capture_of_a_carrier": {"check_of_the_relaxation_energy": {"method": "r²SCAN+rVV10 in VASP, on its own structures, corrected for each cell's size", "in_the_first_supercell_at_one_k_point_eV": 0.15, "in_96_atoms_with_four_k_points_eV": 0.14}, "charge_before": -1, "captures": "hole", "zero_phonon_line_eV": 1.0, "relaxation_energy_eV": 0.15, "mean_phonon_energy_meV": 26, "huang_rhys_factor": 5.8, "classical_barrier_to_nonradiative_capture_eV": 1.23, "emission_peak_if_radiative_eV": 0.85, "emission_width_at_300_K_eV": 0.21}}, "bader_charges": {"method": "Bader's partition of r²SCAN+rVV10's density in our DFT code, on VASP's structures and spins, in units of e. They are usually much smaller than formal charges.", "by_the_cell's_charge": {"+1": {"guest": 0.91, "atom_that_it_replaces": 1.99, "nearest_neighbours": [{"element": "Sb", "count": 2, "mean_charge": -1.44, "in_the_perfect_crystal": -1.91}, {"element": "As", "count": 2, "mean_charge": -1.75, "in_the_perfect_crystal": -2.06}]}, "0": {"guest": 0.91, "atom_that_it_replaces": 1.99, "nearest_neighbours": [{"element": "Sb", "count": 2, "mean_charge": -1.54, "in_the_perfect_crystal": -1.91}, {"element": "As", "count": 2, "mean_charge": -1.87, "in_the_perfect_crystal": -2.06}]}, "−1": {"guest": 0.81, "atom_that_it_replaces": 1.99, "nearest_neighbours": [{"element": "Sb", "count": 2, "mean_charge": -1.67, "in_the_perfect_crystal": -1.91}, {"element": "As", "count": 2, "mean_charge": -1.97, "in_the_perfect_crystal": -2.06}]}}}, "second_code": {"method": "Our DFT code repeated the stable states in r²SCAN+rVV10 as single points on VASP's structures and spins, with its own PAW files and its own energies of the elements. It then searched each for a lower electronic state, with the spin free and the atoms held. The structures, the band edges, any change in a larger supercell and any hydrogen-like estimate are taken from the first calculation, so those aren't checked.", "levels_above_valence_band": {"(+1/0)": {"VASP_eV": 0.17, "dft_eV": 0.18, "difference_as_percent_of_the_gap": 0.8}, "(0/−1)": {"VASP_eV": 1.0, "dft_eV": 1.01, "difference_as_percent_of_the_gap": 0.8}}, "formation_energy_from_the_elements_in_mid_gap": {"VASP_eV": 1.52, "dft_eV": 1.56, "difference_as_percent": 2.3}, "search_by_charge": {"+1": "It found no state more than 0.05 eV lower.", "0": "It found no state more than 0.05 eV lower.", "−1": "It found no state more than 0.05 eV lower."}}}, "HSE06": {"method": {"name": "HSE06 supercell at one k-point, with the atoms relaxed from where r²SCAN+rVV10 left them after a search in PBEsol, and corrected for its size, with r²SCAN+rVV10's changes of energy in a larger supercell of 96 atoms at four k-points", "program": "Our DFT code, after the semilocal runs in VASP 6.6.1, with our own scripts for the search, the relaxations and the size correction", "known_error": "As it's run here, against 45 measured levels of 3d metals on a site (19 in Si or Ge), this method was 0.18 eV off on average, or 16% of the gap (101% at worst), where guessing mid-gap is 24% off. Any that it didn't find in the gap (7) count as at its edge. That missed our pass mark, since it often mistook the change from one guest to another. As it's run here, 30 levels of 3d metals were 0.18 eV from measured ones on average, or 21% of their mean depth. Any that it didn't find in the gap (5) count as at its edge. The tests of the method as it's run here weren't blind: the calculation, and our rules for which values count, were refined after results on those cases had been seen, though nothing was fitted to them."}, "values": {"host_band_gap_eV": 1.34, "stable_charges": [0, -1], "transition_levels": [{"charges": "0/-1", "above_valence_band_eV": 0.79, "below_conduction_band_eV": 0.55}], "capture_of_a_carrier": {"check_of_the_relaxation_energy": {"method": "r²SCAN+rVV10 in VASP, on its own structures, corrected for each cell's size", "in_the_first_supercell_at_one_k_point_eV": 0.15, "in_96_atoms_with_four_k_points_eV": 0.14}, "charge_before": -1, "captures": "hole", "zero_phonon_line_eV": 0.79, "relaxation_energy_eV": 0.18, "mean_phonon_energy_meV": 27, "huang_rhys_factor": 6.7, "classical_barrier_to_nonradiative_capture_eV": 0.52, "emission_peak_if_radiative_eV": 0.61, "emission_width_at_300_K_eV": 0.24}}}, "DD-RSH-CAM": {"method": {"name": "DD-RSH-CAM supercell at one k-point, with the atoms relaxed from where r²SCAN+rVV10 left them after a search in PBEsol, and corrected for its size, with r²SCAN+rVV10's changes of energy in a larger supercell of 96 atoms at four k-points", "program": "Our DFT code, after the semilocal runs in VASP 6.6.1, with our own scripts for the search, the relaxations and the size correction", "known_error": "As it's run here, against 42 measured levels of 3d metals on a site (19 in Si or Ge), this method was 0.23 eV off on average, or 19% of the gap (89% at worst), where guessing mid-gap is 24% off. Any that it didn't find in the gap (7) count as at its edge. That missed our pass mark, since it often mistook the change from one guest to another. It gave no value for 3 more. As it's run here, 27 levels of 3d metals were 0.44 eV from measured ones on average, or 51% of their mean depth. We count that as a miss. Any that it didn't find in the gap (7) count as at its edge. It gave no value for 3 more, which may be the harder ones. The tests of the method as it's run here weren't blind: the calculation, and our rules for which values count, were refined after results on those cases had been seen, though nothing was fitted to them."}, "values": {"host_band_gap_eV": 1.42, "stable_charges": [0, -1], "transition_levels": [{"charges": "0/-1", "above_valence_band_eV": 0.74, "below_conduction_band_eV": 0.69}]}}}, "formation_energy_from_the_elements_in_mid_gap": {"about": "The guest comes from its element at 0 K, and any atom that it replaces returns to its own, so no compound limits their chemical potentials. The Fermi level is in the middle of HSE06's gap, and each method has its own lowest charge there. The elements have r²SCAN's structures and magnetic orders in each method, but for weak moments and moves worth under 0.05 eV, and any change that r²SCAN found in a larger supercell is added in each. Unless it's noted otherwise, the r²SCAN and rev-vdW-DF2 values are VASP's, shifted by our DFT code's difference from it on single points in r²SCAN. The HSE06 value comes from the same code and supercells as its levels, with no dispersion forces. The rev-vdW-DF2 value comes from single points in VASP on r²SCAN's structures and spins, at each charge within 0.5 eV of the lowest in r²SCAN. HSE06's and rev-vdW-DF2's formation energies haven't been checked against measurements. HSE06's value rests on elemental Cr, and a hybrid is poorly suited to a magnetic metal.", "r²SCAN+rVV10": {"program": "VASP, shifted towards our DFT code", "charge": 0, "energy_eV": 1.56}, "HSE06": {"program": "our DFT code", "charge": 0, "energy_eV": 1.42, "by_charge_with_fermi_level_at_valence_band_top_eV": {"0": 1.42, "−1": 2.21}}, "rev-vdW-DF2": {"program": "VASP, shifted towards our DFT code", "charge": 0, "energy_eV": 1.91}, "agreement": {"on_the_sign": "they agree", "spread_eV": 0.49, "spread_as_percent_of_the_mean_size": 30}}, "explaining_quantities": {"about": "These are for the first supercell, and the charges that came out stable, except those whose energy is only an estimate. Each functional relaxes from the last one's structure, and stops once it's predicted to gain under 8 meV more (16 in r²SCAN, after its first step), so distances may be a few hundredths of an Å off its own minimum, or still the last one's. One k-point can split bonds that should be equal, by as much as 6% for a soft centre in a narrow gap, and so a splitting of that size doesn't show a real distortion. A guest's move off its site may be false too. Orbitals are Kohn–Sham ones at the supercell's one k-point, which misses the band edges, and count from that functional's own valence-band top with no correction for the cell's charge, so they aren't transition levels. The nearest atoms needn't all be bonded.", "host_band_edges_on_r²SCAN+rVV10's_structure_with_the_mean_potentials_aligned": {"r²SCAN+rVV10": {"valence_band_top_eV": 0.0, "conduction_band_bottom_eV": 1.02}, "HSE06": {"valence_band_top_eV": -0.25, "conduction_band_bottom_eV": 1.08}}, "host_static_permittivity_in_r²SCAN_principal_values": [11.1, 11.1, 11.2], "r²SCAN+rVV10": {"moments_and_shares": "within VASP's atomic spheres", "nearest_atoms_of_the_replaced_atom_Å": {"As": [2.49, 2.5], "Sb": [2.63, 2.63]}, "by_charge": {"+1": {"nearest_atoms_Å": {"As": [2.45, 2.46], "Sb": [2.63, 2.63]}, "guest_off_its_site_Å": 0.18, "largest_move_of_a_host_atom_Å": 0.11, "the_cell's_moment_μB": 2, "moment_on_the_guest_μB": 2.91, "highest_filled_orbital": {"eV": -0.34, "percent_on_the_guest": 3}, "lowest_empty_orbital": {"eV": 0.05, "percent_on_the_guest": 41}}, "0": {"nearest_atoms_Å": {"As": [2.47, 2.48], "Sb": [2.68, 2.68]}, "guest_off_its_site_Å": 0.27, "largest_move_of_a_host_atom_Å": 0.18, "the_cell's_moment_μB": 3, "moment_on_the_guest_μB": 3.11, "highest_filled_orbital": {"eV": -0.09, "percent_on_the_guest": 34}, "lowest_empty_orbital": {"eV": 0.66, "percent_on_the_guest": 61}}, "-1": {"nearest_atoms_Å": {"As": [2.52, 2.53], "Sb": [2.67, 2.67]}, "guest_off_its_site_Å": 0.16, "largest_move_of_a_host_atom_Å": 0.12, "the_cell's_moment_μB": 4, "moment_on_the_guest_μB": 3.38, "highest_filled_orbital": {"eV": 0.6, "percent_on_the_guest": 67}, "lowest_empty_orbital": {"eV": 1.08, "percent_on_the_guest": 59}}}}, "HSE06": {"moments_and_shares": "Hirshfeld's and Voronoi's, in our DFT code", "nearest_atoms_of_the_replaced_atom_Å": {"As": [2.5, 2.5], "Sb": [2.62, 2.62]}, "by_charge": {"0": {"nearest_atoms_Å": {"As": [2.48, 2.49], "Sb": [2.69, 2.7]}, "guest_off_its_site_Å": 0.29, "largest_move_of_a_host_atom_Å": 0.19, "the_cell's_moment_μB": 3, "moment_on_the_guest_μB": 3.55, "highest_filled_orbital": {"eV": -0.24, "percent_on_the_guest": 9}, "lowest_empty_orbital": {"eV": 1.04, "percent_on_the_guest": 28}}, "-1": {"nearest_atoms_Å": {"As": [2.55, 2.55], "Sb": [2.67, 2.67]}, "guest_off_its_site_Å": 0.15, "largest_move_of_a_host_atom_Å": 0.13, "the_cell's_moment_μB": 4, "moment_on_the_guest_μB": 3.85, "highest_filled_orbital": {"eV": 0.2, "percent_on_the_guest": 35}, "lowest_empty_orbital": {"eV": 1.6, "percent_on_the_guest": 45}}}}, "DD-RSH-CAM": {"moments_and_shares": "Hirshfeld's and Voronoi's, in our DFT code", "nearest_atoms_of_the_replaced_atom_Å": {"As": [2.5, 2.5], "Sb": [2.62, 2.62]}, "by_charge": {"0": {"nearest_atoms_Å": {"As": [2.51, 2.52], "Sb": [2.75, 2.76]}, "guest_off_its_site_Å": 0.32, "largest_move_of_a_host_atom_Å": 0.22, "the_cell's_moment_μB": 3, "moment_on_the_guest_μB": 3.72, "highest_filled_orbital": {"eV": -0.3, "percent_on_the_guest": 3}, "lowest_empty_orbital": {"eV": 0.95, "percent_on_the_guest": 16}}, "-1": {"nearest_atoms_Å": {"As": [2.58, 2.59], "Sb": [2.7, 2.7]}, "guest_off_its_site_Å": 0.14, "largest_move_of_a_host_atom_Å": 0.16, "the_cell's_moment_μB": 4, "moment_on_the_guest_μB": 3.88, "highest_filled_orbital": {"eV": -0.12, "percent_on_the_guest": 18}, "lowest_empty_orbital": {"eV": 1.96, "percent_on_the_guest": 2}}}}}, "structure": {"host": {"relaxed_in": "r²SCAN+rVV10", "relaxed_by": "our DFT code", "cell": {"a": 4.179, "c": 5.918}, "sites": [["Al", "2g", 0, 0.5, 0.2691], ["Sb", "1a", 0, 0, 0], ["As", "1c", 0.5, 0.5, 0.5]], "starting_structure": "an ordered model of a disordered alloy, made by putting other elements into a structure from the Materials Project or the Crystallography Open Database and relaxing it with the learned potential PET-OMat"}, "defect_in_r²SCAN+rVV10": {"supercell_vectors_Å": [[-4.179, -8.358, -5.918], [4.179, -8.358, 5.918], [-8.358, 4.179, 5.918]], "the_16_nearest_atoms_from_the_guest_by_charge_Å": {"+1": [["As", -2.16, -0.01, 1.16], ["As", 2.16, -0.01, 1.18], ["Sb", 0.01, -2.01, -1.7], ["Sb", 0.02, 2.01, -1.7], ["Al", -2.1, 2.09, 2.53], ["Al", 2.09, 2.1, 2.55], ["Al", -2.1, -2.11, 2.53], ["Al", 2.09, -2.11, 2.55], ["Al", 0.0, 4.16, -0.13], ["Al", 0.01, -4.17, -0.13], ["Al", 4.24, -0.01, -0.2], ["Al", -4.26, 0.0, -0.2], ["Al", -2.09, 2.06, -3.36], ["Al", -2.1, -2.07, -3.36], ["Al", 2.09, -2.07, -3.38], ["Al", 2.1, 2.07, -3.38]], "0": [["As", -2.25, -0.01, 1.01], ["As", 2.25, -0.01, 1.05], ["Sb", 0.0, -1.99, -1.79], ["Sb", 0.01, 1.99, -1.8], ["Al", -2.13, 2.06, 2.4], ["Al", -2.13, -2.09, 2.41], ["Al", 2.12, 2.07, 2.44], ["Al", 2.12, -2.08, 2.44], ["Al", -0.01, 4.15, -0.24], ["Al", 0.03, -4.15, -0.24], ["Al", 4.3, 0.0, -0.29], ["Al", -4.34, 0.0, -0.29], ["Sb", -0.01, 2.06, 3.99], ["Sb", -0.01, -2.08, 3.99], ["Al", -2.08, 2.07, -3.42], ["Al", -2.09, -2.07, -3.42]], "-1": [["As", 2.19, 0.01, 1.25], ["As", -2.21, -0.01, 1.22], ["Sb", -0.03, -1.99, -1.78], ["Sb", 0.0, 1.98, -1.79], ["Al", 2.12, -2.05, 2.58], ["Al", 2.11, 2.06, 2.59], ["Al", -2.14, -2.06, 2.57], ["Al", -2.15, 2.05, 2.57], ["Al", -0.02, 4.08, -0.17], ["Al", 0.01, -4.09, -0.16], ["Al", 4.21, 0.01, -0.12], ["Al", -4.25, -0.01, -0.14], ["Al", 2.06, -2.09, -3.35], ["Al", 2.07, 2.09, -3.37], ["Al", -2.09, 2.09, -3.36], ["Al", -2.1, -2.11, -3.36]]}}}, "notes": {"on all the methods": ["Charges from +3 to −3 were calculated, in a supercell of 48 atoms whose images lie 11.1 Å apart. There, at one mean-value k-point, away from Γ, VASP relaxed 58 defect structures with PBEsol, and then, with r²SCAN+rVV10, the best at each charge that the defect held. A relaxation stops, often at its first step in the second functional, once it is predicted to gain under 4 meV more in the first or 8 meV in the second (16 after its first step), and that gain is counted. One that runs out of steps may have up to 50 meV left. The size correction (after Kumagai and Oba) uses a static permittivity of 11.1 to 11.2 by axis. Of the structures in PBEsol, 16 began from random distortions, at charges of +1, 0, −1 and −2. Where PBEsol left other forms near the best there, the lowest few were relaxed in r²SCAN+rVV10 too. That stage found no clearly lower state that is counted.", "Only the nearest neighbours are listed, so longer bonds may be left out.", "Every value leaves out spin–orbit coupling, which in r²SCAN+rVV10 narrows the host's gap by 0.17 eV (17%).", "The host was relaxed with its symmetry kept. On a coarser k-mesh that both codes took, VASP's gap with the supercell's PAW files differs from our DFT code's in HSE06 by +0.025 eV (+1.9%), and in DD-RSH-CAM by +0.101 eV (+7.2%). The conduction-band bottom is set by our DFT code's gap, so depths below it from VASP's cells would change by as much against VASP's own.", "DD-RSH-CAM's share of exact exchange comes from the electronic permittivity in r²SCAN, and wasn't made self-consistent. Fitted to the screening in the random-phase approximation on r²SCAN's bands, its inverse range is 1.17 Å⁻¹.", "The search can still miss a lower structure. In 91 settled defects of a random sample, twelve further random starting structures at each charge that they held lowered the least energy at some Fermi level by over 0.1 eV in 11, in r²SCAN's first supercell. The median of those falls was 0.4 eV (17% of the gap), and the largest 1.9 eV. Counting unstable charges too, 27 of 424 states fell by over 0.1 eV. This record's values include no such further random structures.", "To scale any error here, 0.1 eV is 7.5% of this crystal's gap in HSE06. The tests and other runs of ours that the methods' notes cite mostly used earlier builds of the programs."], "on r²SCAN+rVV10": ["Aligned by the mean electrostatic potential, HSE06's valence-band top lies 0.25 eV below r²SCAN+rVV10's, and its conduction-band bottom 0.06 eV above r²SCAN+rVV10's, whose gap is 1.02 eV with the supercell's settings. Unless it is said below, a deep level stays put while those edges move, so its depth changes by that edge's shift.", "With r²SCAN+rVV10, VASP also relaxed the states that are stable or nearly so in a larger supercell, of 96 atoms whose images lie 14.5 Å apart, and corrected them likewise. That changed their energies by 0.00 eV at +1, +0.08 eV at 0 and +0.10 eV at −1. In that cell they and the perfect crystal were last relaxed with four k-points in place of one, which by itself changed their energies by up to 0.06 eV. The results include those changes, while the structures and the relaxation that follows a capture are the first cell's. Any other charge takes the change of the nearest one that was repeated. Counting from the valence-band top, the first cell alone gave (+1/0) at 0.09 eV; (0/−1) at 0.97 eV.", "At a charge of +1, with two unpaired electrons and 79% of the atoms' spin on one Cr, it has 2 As at 2.46 Å and 2 Sb at 2.63 Å, where Al had 2 As at 2.50 Å and 2 Sb at 2.63 Å. At a charge of 0, with three unpaired electrons and 86% of the atoms' spin on one Cr, it has 2 As at 2.47 Å and 2 Sb at 2.68 Å, where Al had 2 As at 2.50 Å and 2 Sb at 2.63 Å, and lies 0.3 Å off the site. At a charge of −1, with four unpaired electrons and 90% of the atoms' spin on one Cr, it has 2 As at 2.53 Å and 2 Sb at 2.67 Å, where Al had 2 As at 2.50 Å and 2 Sb at 2.63 Å.", "These energies put the crystal 37 meV per atom above its competing phases of other formulas, so it is taken as level with them, which narrows the chemical potentials' range or fixes them.", "At a charge of −1 the defect can capture a hole from the valence-band top, which frees 1.00 eV. The atoms then move, by 3.0 amu^½ Å in mass-weighted distance, and give 0.15 eV to phonons, so the emission peaks at 0.85 eV. Of that relaxation, 0.03 eV is the correction for the cell's size, mostly for the ions' polarisation beyond it. The motion and its forces are only those within the cell. By the forces that set off that motion, the phonons' mean energy is 26 meV, and so the Huang–Rhys factor is 5.8. That makes the band 0.15 eV wide at half its height in the cold, and 0.21 eV at 300 K. The two states' parabolas cross 1.2 eV up, which is the classical barrier to capture without light. Any error in HSE06's gap passes into these energies. Stiff modes rule the phonons' mean energy, so the Huang–Rhys factor is a lower bound. This isn't the light of a transition within Cr's own d or f shells, which wasn't calculated. In our tests of an earlier version of this method in GaN, emission peaks were 0.15 to 0.9 eV too low, or 4 to 26% of its gap.", "Where Cr has a partly filled d or f shell, its levels are less sure, since r²SCAN misplaces such a shell.", "No formation energy is given at a charge of +3 or −3, where the spin that lay lowest in PBEsol had some of its charge in a band, so that the one that was kept may be an excited state.", "The level (+1/0) lies inside r²SCAN's own valence band, and would leave the gap if it moved with that edge to HSE06's.", "The chemical potentials rest on energies at 0 K in r²SCAN+rVV10, by our DFT code, of the elements, the host and any competing phases, each relaxed within its symmetry and searched for lower magnetic states in small cells. Those phases were picked from lists of known and predicted crystals by earlier calculations and learned potentials' estimates, so one may have been missed. Unmeasured cells that seem to be only the host with a little of the guest weren't counted.", "The formation energy depends only on the difference between the two chemical potentials, and other pairs may give the same."], "on HSE06": ["Our DFT code then relaxed the perfect cell and eight of the defect's structures in HSE06, on the same lattice but without dispersion forces. The perfect cell's atoms moved by up to 0.01 Å, which gained 0.01 eV, and the defect's structures were given the same moves beforehand. The valence-band top and the gap of 1.34 eV are HSE06's by our DFT code for the crystal's own cell, whose atoms were relaxed likewise, but on a k-mesh and with its symmetry kept. That widened the gap by 0.01 eV.", "At each structure's end our DFT code searched for a lower electronic state, with the net spin free. The atoms were held in that search, so it can miss a state that is lower only once they have moved. For the states that count it found none more than 0.03 eV lower.", "With r²SCAN+rVV10, VASP also relaxed the states that are stable or nearly so in a larger supercell, of 96 atoms whose images lie 14.5 Å apart, and corrected them likewise. That changed their energies by 0.00 eV at +1, +0.08 eV at 0 and +0.10 eV at −1. In that cell they and the perfect crystal were last relaxed with four k-points in place of one, which by itself changed their energies by up to 0.06 eV. HSE06 wasn't run in that cell, and its energies at those charges are given the same changes. Any other charge takes the change of the nearest one that was repeated.", "As the Fermi level rises through the gap, the defect's charge goes from 0 to −1. (0/−1) lies 0.79 eV above the valence-band top and 0.55 eV below the conduction-band bottom. No positive state was found to be stable in the gap (though the crossing (+1/0) lies only 0.11 eV inside the valence band).", "Counting from the valence-band top, the study from r²SCAN+rVV10's energies, in HSE06's gap of 1.33 eV on r²SCAN's structure, has (+1/0) at 0.17 eV; (0/−1) at 1.00 eV.", "At a charge of 0, with three unpaired electrons and 85% of the atoms' spin on one Cr, it has 2 As at 2.49 Å and 2 Sb at 2.70 Å, where Al had 2 As at 2.50 Å and 2 Sb at 2.62 Å, and lies 0.3 Å off the site. At a charge of −1, with four unpaired electrons and 92% of the atoms' spin on one Cr, it has 2 As at 2.55 Å and 2 Sb at 2.67 Å, where Al had 2 As at 2.50 Å and 2 Sb at 2.62 Å.", "In HSE06 some of the charge is in a band at a charge of +3 and −3, so those are left out.", "The defect's own relaxation in HSE06 gained 0.02 eV at +1, 0.01 eV at 0, 0.01 eV at −1 and 0.01 eV at −2.", "At a charge of −1 the defect can capture a hole from the valence-band top, which frees 0.79 eV. The atoms then move, by 3.2 amu^½ Å in mass-weighted distance, and give 0.18 eV to phonons, so the emission peaks at 0.61 eV. Of that relaxation, 0.03 eV is the correction for the cell's size, mostly for the ions' polarisation beyond it. The motion and its forces are only those within the cell. By the forces that set off that motion, the phonons' mean energy is 27 meV, and so the Huang–Rhys factor is 6.7. That makes the band 0.17 eV wide at half its height in the cold, and 0.24 eV at 300 K. The two states' parabolas cross 0.52 eV up, which is the classical barrier to capture without light. Any error in HSE06's gap passes into these energies. Stiff modes rule the phonons' mean energy, so the Huang–Rhys factor is a lower bound. This isn't the light of a transition within Cr's own d or f shells, which wasn't calculated. This hybrid's light, as it's calculated here, wasn't checked against measurement.", "Where Cr has a partly filled d or f shell, its levels are less sure, since its starting structures and spins come from semilocal functionals, and a hybrid too can misplace such a shell."], "on DD-RSH-CAM": ["Our DFT code then relaxed the perfect cell and eight of the defect's structures in DD-RSH-CAM, on the same lattice but without dispersion forces. The perfect cell's atoms moved by up to 0.01 Å, which gained 0.00 eV, and the defect's structures were given the same moves beforehand. The valence-band top and the gap of 1.42 eV are DD-RSH-CAM's by our DFT code for the crystal's own cell, whose atoms were relaxed likewise, but on a k-mesh and with its symmetry kept. That widened the gap by 0.01 eV. DD-RSH-CAM's share of exact exchange falls from 100% at short range to 11% at long range, which is the inverse of the crystal's electronic permittivity, and is half way between at 0.4 Å.", "At each structure's end our DFT code searched for a lower electronic state, with the net spin free. The atoms were held in that search, so it can miss a state that is lower only once they have moved. For the states that count it found none more than 0.03 eV lower.", "With r²SCAN+rVV10, VASP also relaxed the states that are stable or nearly so in a larger supercell, of 96 atoms whose images lie 14.5 Å apart, and corrected them likewise. That changed their energies by 0.00 eV at +1, +0.08 eV at 0 and +0.10 eV at −1. In that cell they and the perfect crystal were last relaxed with four k-points in place of one, which by itself changed their energies by up to 0.06 eV. DD-RSH-CAM wasn't run in that cell, and its energies at those charges are given the same changes. Any other charge takes the change of the nearest one that was repeated.", "As the Fermi level rises through the gap, the defect's charge goes from 0 to −1. (0/−1) lies 0.74 eV above the valence-band top and 0.69 eV below the conduction-band bottom. No positive state was found to be stable in the gap (though the crossing (+1/0) lies only 0.15 eV inside the valence band).", "Counting from the valence-band top, the study from r²SCAN+rVV10's energies, in HSE06's gap of 1.3 eV, has (+1/0) at 0.17 eV; (0/−1) at 1.00 eV. That puts (+1/0) 1.16 eV and (0/−1) 0.33 eV below HSE06's conduction-band bottom.", "At a charge of 0, with three unpaired electrons and 83% of the atoms' spin on one Cr, it has 2 As at 2.51 Å and 2 Sb at 2.75 Å, where Al had 2 As at 2.50 Å and 2 Sb at 2.62 Å, and lies 0.3 Å off the site. At a charge of −1, with four unpaired electrons and 95% of the atoms' spin on one Cr, it has 2 As at 2.58 Å and 2 Sb at 2.70 Å, where Al had 2 As at 2.50 Å and 2 Sb at 2.62 Å.", "In DD-RSH-CAM some of the charge is in a band at a charge of +3 and −3, so those are left out.", "The defect's own relaxation in DD-RSH-CAM gained 0.14 eV at +1, 0.07 eV at 0, 0.04 eV at −1 and 0.02 eV at −2.", "At a charge of −1 the defect can capture a hole from the valence-band top, which frees 0.74 eV. The atoms then move, by 3.1 amu^½ Å in mass-weighted distance, and give 0.19 eV to phonons, so the emission peaks at 0.54 eV. Of that relaxation, 0.03 eV is the correction for the cell's size, mostly for the ions' polarisation beyond it. The motion and its forces are only those within the cell. By the forces that set off that motion, the phonons' mean energy is 29 meV, and so the Huang–Rhys factor is 6.7. That makes the band 0.18 eV wide at half its height in the cold, and 0.25 eV at 300 K. The two states' parabolas cross 0.39 eV up, which is the classical barrier to capture without light. Any error in DD-RSH-CAM's gap passes into these energies. Stiff modes rule the phonons' mean energy, so the Huang–Rhys factor is a lower bound. This isn't the light of a transition within Cr's own d or f shells, which wasn't calculated. This hybrid's light, as it's calculated here, wasn't checked against measurement.", "Where Cr has a partly filled d or f shell, its levels are less sure, since its starting structures and spins come from semilocal functionals, and a hybrid too can misplace such a shell."]}, "run_times": ["HSE06 single point, with a search for lower states, in our DFT code, 2 runs (48 atoms): 410 to 538 s each on 8 vCPUs (AMD EPYC, Intel Xeon).", "HSE06 relaxation, with a search for lower states, in our DFT code, 9 runs (48 atoms): 164 to 1,161 s each on 8 vCPUs (AMD EPYC, Intel Xeon).", "HSE06 band edges of the host in our DFT code, 2 runs (4 atoms): 13 s each on 16 vCPUs (Intel Xeon).", "HSE06 relaxation of the host's own cell in our DFT code (4 atoms): 9 s on 8 vCPUs (AMD EPYC).", "DD-RSH-CAM single point, with a search for lower states, in our DFT code, 2 runs (48 atoms): 689 to 1,107 s each on 8 vCPUs (Intel Xeon).", "DD-RSH-CAM relaxation, with a search for lower states, in our DFT code, 9 runs (48 atoms): 666 to 3,554 s each on 8 vCPUs (AMD EPYC, Intel Xeon).", "DD-RSH-CAM band edges of the host in our DFT code, 2 runs (4 atoms): 14 to 16 s each on 16 vCPUs (Intel Xeon).", "DD-RSH-CAM relaxation of the host's own cell in our DFT code (4 atoms): 16 s on 8 vCPUs (Intel Xeon).", "HSE06 single point of a reference in our DFT code, 2 runs (1 to 2 atoms): 7 to 29 s each on 8 vCPUs (AMD EPYC).", "r²SCAN+rVV10 single point, with a search for lower states, in our DFT code, 4 runs (48 atoms): 48 to 174 s each on 8 vCPUs (AMD EPYC, Intel Xeon).", "r²SCAN+rVV10 single point of a reference in our DFT code, 2 runs (1 to 2 atoms): 6 s each on 8 vCPUs (AMD EPYC, Intel Xeon)."]}